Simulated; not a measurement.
{"formula": "CuCl", "space_group": "F-43m", "property": "relaxed structure and ground state", "method": {"name": "r²SCAN", "program": "ABINIT 10.8.3", "in_general": "The crystal is relaxed with density functional theory in ABINIT, a plane-wave PAW code, using r²SCAN, a meta-GGA functional, with spin. DFT starts from a learned potential's guess (PET-MAD or PET-OMat) where that lies near the starting structure, and from the starting structure too where the guess goes far. A few collinear magnetic orders are tried wherever a moment survives, and the relaxation keeps the starting symmetry unless such an order lowers it. All this is at 0 K, for perfectly ordered crystals, without zero-point energy, spin–orbit coupling, a Hubbard U or long-range dispersion forces. ABINIT's PAW files are the JTH set, which was made with PBE.", "caveats": ["r²SCAN binds monovalent Cu in halides too weakly against divalent Cu and the metal, by 0.3 to 0.5 eV for each Cu atom in our tests against measurement. So it makes the real CuCl, CuBr and CuI unstable, and halides with less Cu too stable."]}, "notes": ["r²SCAN binds monovalent Cu in halides too weakly against divalent Cu and the metal, by 0.3 to 0.5 eV for each Cu atom in our tests against measurement. So it makes the real CuCl, CuBr and CuI unstable, and halides with less Cu too stable."], "structure": {"cell": {"a": 5.365}, "sites": [["Cu", "4a", 0, 0, 0], ["Cl", "4c", 0.25, 0.25, 0.25]], "relaxed_in": "r²SCAN", "starting_structure": "a measured one from the Crystallography Open Database", "before_relaxation": {"space_group": "F-43m", "cell": {"a": 5.42}, "sites": [["Cu", "4a", 0, 0, 0], ["Cl", "4c", 0.25, 0.25, 0.25]]}}, "values": {"volume_Å3_per_atom": 19.3, "density_g_per_cm3": 4.26, "formation_energy_eV_per_atom": -0.542, "band_gap_eV": 0.93, "least_direct_gap_eV": 0.93, "magnetic_order": "none"}, "measured": ["Measured at an unlisted temperature: a = 5.420 Å (Hull and Keen, Physical Review B, 1994; COD 9013925). The relaxed volume is 3.0% smaller."], "notes_on_the_results": {"notes": ["Relaxed CuCl: space group F-43m, 2 atoms in the primitive cell, 19.30 Å³ per atom, 4.26 g/cm³", "Neighbours: Cu has 4 Cl at 2.32 Å [CuCl₄ tetrahedron]. Cl has 4 Cu at 2.32 Å. The shortest Cu–Cu distance is 3.79 Å.", "Formation energy: −0.542 eV per atom, from fcc Cu (space group Fm-3m) and Cl₂ molecules.", "Magnetism: no moments. No lower state came from starting with parallel or opposed spins.", "Band gap (r²SCAN): 0.93 eV, direct, at Γ."]}, "run_times": {"this_calculation": ["ABINIT, r²SCAN single point, 5 runs: from 18 s (2 atoms, 6×6×6 k-mesh, light settings) to 89 s (4 atoms, 108 k-points, spin-polarised, light settings) on 16 vCPUs (Intel Xeon), summing to 3.2 min.", "The learned potential PET-OMat, finite-difference Hessian to precondition DFT's relaxation (2 atoms): 9 s on 4 vCPUs (AMD EPYC).", "ABINIT, r²SCAN relaxation (2 atoms, 6×6×6 k-mesh, 3 steps): 64 s on 16 vCPUs (Intel Xeon).", "ABINIT, r²SCAN single point with band energies (2 atoms, 8×8×8 k-mesh, bands at 110 k-points): 35 s on 16 vCPUs (Intel Xeon).", "Together these used 78 vCPU-minutes."]}}